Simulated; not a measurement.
{"formula": "Y2Ru2O7", "space_group": "Fd-3m", "property": "Bader charges", "method": {"name": "r²SCAN, with Bader's analysis of the density", "program": "our DFT code", "known_error": "In our tests on over 100 crystals, our DFT code's and VASP's mean charges of an element differed by 0.01 e in the median, and by about 0.3 e at most, in perchlorates, where our DFT code's match a calculation with all the electrons."}, "notes": ["Sites are numbered by element in the order of the structure's list, and are given only where an element's atoms differ by 0.05 e or more.", "A Bader charge is not an oxidation state: in a salt it's usually smaller, and in an alloy it also counts how the atoms share the space.", "Our own script averages the atoms' charges, and gives any maximum of the density on a bond between two like atoms of a non-metal or metalloid to those atoms.", "The remaining notes are on the crystal's structure and ground state.", "r²SCAN can choose the wrong magnetic order, or give one to a crystal that really has none."], "caution": "The crystal's structure or ground state is in some doubt; see the notes after the results.", "structure": {"origin_choice": 2, "cell": {"a": 10.149}, "sites": [["Y", "16c", 0, 0, 0], ["Ru", "16d", 0.5, 0.5, 0.5], ["O", "8a", 0.125, 0.125, 0.125], ["O", "48f", 0.4138, 0.125, 0.125]], "relaxed_in": "r²SCAN", "starting_structure": "a calculated one from the Materials Project"}, "values": {"mean_charges_e": {"Y": 2.27, "Ru": 1.9, "O": -1.19}, "charges_of_unlike_sites_e": {"O1": -1.45, "O2": -1.15}, "mean_basin_volumes_Å3": {"Y": 12.0, "Ru": 11.1, "O": 12.1}}, "ground_state": {"method": "r²SCAN", "program": "our DFT code", "energy_above_hull_meV_per_atom": 0, "magnetic_order": "antiferromagnetic", "kind_of_order_is_decided_in_this_method": false}, "notes_on_the_results": {"notes": ["The remaining notes are on the crystal's structure and ground state.", "The magnetic order is undecided, since the states that were compared may fill their orbitals differently.", "In its magnetic order, a distortion shifts atoms by up to 0.02 Å, which is averaged out in the structure that is given.", "Without a U, the gap in r²SCAN of a compound with moments on an open d shell can be several times too narrow.", "The ground state leaves out spin–orbit coupling, which is strong on Ru, and can change or remove the moments, and with them the order and any gap."]}, "run_times": {"this_property": ["Our DFT code, r²SCAN single point with Bader charges (44 atoms, 72 k-points, spin-polarised): 54 s on 16 vCPUs (AMD EPYC)."]}}